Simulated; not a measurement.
{"formula": "GdAg", "space_group": "Pm-3m", "property": "Bader charges", "method": {"name": "r²SCAN, with Bader's analysis of the density", "program": "our DFT code", "known_error": "In our tests on over 100 crystals, our DFT code's and VASP's mean charges of an element differed by 0.01 e in the median, and by about 0.3 e at most, in perchlorates, where our DFT code's match a calculation with all the electrons."}, "notes": ["A Bader charge is not an oxidation state: in a salt it's usually smaller, and in an alloy it also counts how the atoms share the space.", "Our own script averages the atoms' charges, and gives any maximum of the density on a bond between two like atoms of a non-metal or metalloid to those atoms.", "Electrons between the atoms, as in an electride, count as an atom's unless the density has a maximum there.", "The remaining notes are on the crystal's structure and ground state.", "r²SCAN can choose the wrong magnetic order in a metal."], "caution": "The crystal's structure or ground state is in some doubt; see the notes after the results.", "structure": {"cell": {"a": 3.658}, "sites": [["Gd", "1a", 0, 0, 0], ["Ag", "1b", 0.5, 0.5, 0.5]], "relaxed_in": "r²SCAN", "starting_structure": "a measured one from the Crystallography Open Database"}, "values": {"mean_charges_e": {"Gd": 1.4, "Ag": -1.4}, "mean_basin_volumes_Å3": {"Gd": 19.9, "Ag": 29.1}}, "ground_state": {"method": "r²SCAN", "program": "our DFT code", "energy_above_hull_meV_per_atom": 0, "magnetic_order": "antiferromagnetic"}, "notes_on_the_results": {"notes": ["The remaining notes are on the crystal's structure and ground state.", "In its magnetic order, a distortion strains the crystal by up to 1.1%, which is averaged out in the structure that is given."]}, "run_times": {"this_property": ["Our DFT code, r²SCAN single point with Bader charges (4 atoms, 2,106 k-points, spin-polarised): 49 s on 4 vCPUs (AMD EPYC)."]}}